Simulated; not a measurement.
{"material": "amorphous SiO₂/largely crystalline HfO₂ with an oxide layer of 75% Lu and 25% Pm", "family": "dipole layers between amorphous silica and largely crystalline hafnia", "design": {"dopant": "Pm", "codopant": "Lu", "share": 75}, "added_cations_1e14_per_cm2": {"Lu": 5.44, "Pm": 1.81}, "method": "Learned potentials made this structure. NEP89 quenched the two films, and PET-MAD relaxed them, and then, with every mass set to 25 u, melted the middle of the stack at 5000 K, held it at 3200 K for 4.5 ps, cooled it to 1400 K in 9 ps and then to 100 K, and relaxed it. r²SCAN in our DFT code at 500 eV (PAW, Γ point, dipole correction) then relaxed it for up to 12 steps, towards 0.12 eV/Å. Atoms tagged 0 stayed where the potentials put them, and those tagged 2 moved as one body. The undoped stacks' and crystalline oxides' values were calculated beforehand in our DFT code, with the same PAW files. A threshold shift is the vacuum step of a blank, which is the same stack with a layer of HfO₂, less this stack's. The learned potential is poor for open 4f shells, so it melted La in place of Pm, and only the DFT relaxation tells the two apart. There Pm is trivalent, with its 4f electrons held in the core, so their levels are left out of the gap.", "check_against_measurements": "This method missed its check: for six elements, differences between mean shifts were 0.32 V off, where 0.25 was allowed and predicting no change gives 0.44. That supports a large change's direction, and not its size. The other quantities are unchecked. No measured shift was compared for Lu. No measured shift was compared for Pm.", "limits": "There is no silicon channel, gate metal or fixed charge, and the layer was put at the interface by hand. The potentials have no explicit long-range electrostatics. PET-MAD's energies favour large dipoles more than r²SCAN's do, so it probably exaggerates differences between layers. The slab's free faces can set its gap. The melt's height is fixed by an assumed volume for each oxide, which the added thickness mostly repeats.", "note": "This is one small glass. Its step scatters from glass to glass by 0.6 to 1.2 V, depending on the layer, so only the mean of many is a prediction. A state's shares are as our DFT code divides it among the atoms, and another division would give other shares.", "caution": "Some of these results are doubtful; see the notes after them.", "zero_of_the_shifts": "The blank only adds HfO₂ to HfO₂, which should shift nothing, yet its vacuum step lies 0.26 ± 0.05 V from that of the stack with no layer, for an unknown cause. So the zero of these shifts is unsure by about that much, and those from the blank were mostly more negative than the measured ones.", "threshold_shift_of_all_cells_V": {"mean": -0.288, "standard_error": 0.068, "cells": 128, "mean_from_the_stack_with_no_layer": -0.024}, "r2SCAN": {"vacuum_step_hafnia_less_silica_eV": -0.145, "slab_gap_eV": 4.06, "highest_filled_state_shares": {"O": 0.94, "Si": 0.0, "Hf": 0.05, "Lu": 0.0, "Pm": 0.0}, "lowest_empty_state_shares": {"O": 0.64, "Si": 0.14, "Hf": 0.14, "Lu": 0.04, "Pm": 0.03}, "threshold_shift_V": -1.557, "largest_force_left_eV_per_angstrom": 0.117, "dopants": {"Lu": {"effective_coordination_number": 5.28, "oxygen_bond_angstrom": 2.21, "share_of_its_oxygens_on_Si": 0.4, "share_of_its_oxygens_on_Hf": 0.73}, "Pm": {"effective_coordination_number": 5.95, "oxygen_bond_angstrom": 2.401, "share_of_its_oxygens_on_Si": 0.64, "share_of_its_oxygens_on_Hf": 0.64}}, "Si_O_Si_bridges": 38, "oxygens_on_one_Si": 19, "O_O_bonds": 0}, "structure_from_the_learned_potentials": {"cell_angstrom": [10.5, 10.5, 29.0], "elements": "O O O O O Si Si Si Si O Si Si O O O O O O O O Si Si O O Si Si O O O O Si O O Si Si O O Si O O Si Si Si Si O Si O O O O O O Si Si O O O Si O O O O O Si O O O O O Si O O Hf O Hf Hf Hf Hf O O O O O O O O O O O Hf O O O O O O O O O O O O O O Hf Hf Hf O O O O O Hf Hf Hf O O O O O Hf Hf Hf Hf Hf Hf O Hf O Hf Hf O O O O O Hf Hf O O Hf O O O Lu O Lu Lu O Pm O O O Lu O Pm Lu Lu O O O O O O", "tags": "01101001111001001110010101100011110000111111101110000111000000000011100122111121112121122122212112121221121221212121121212212222112211112122211211111111111111111111", "positions_angstrom": [[1.5, 6.109, 8.624], [0.244, 1.823, 11.433], [1.802, 5.677, 13.684], [9.453, 1.032, 5.297], [0.13, 7.367, 12.689], [4.208, 8.184, 6.302], [9.647, 2.476, 6.092], [9.778, 8.167, 11.569], [3.752, 3.37, 16.905], [4.417, 9.707, 11.047], [8.162, 4.584, 9.49], [3.072, 6.487, 8.491], [7.533, 4.379, 7.993], [4.629, 4.638, 11.699], [8.498, 3.562, 5.678], [2.8, 2.696, 7.616], [2.396, 1.601, 10.021], [0.886, 4.407, 10.687], [6.698, 3.073, 12.334], [9.347, 2.106, 7.655], [7.524, 4.675, 6.407], [10.231, 3.572, 11.366], [7.769, 8.031, 7.736], [2.502, 0.48, 12.507], [6.704, 9.218, 7.766], [0.02, 6.689, 8.951], [9.166, 0.522, 9.785], [3.265, 4.152, 5.532], [8.193, 6.123, 6.022], [9.105, 8.671, 5.496], [2.015, 1.709, 11.632], [8.299, 1.044, 12.231], [2.253, 3.053, 12.51], [6.737, 1.489, 11.992], [9.963, 10.041, 5.808], [0.976, 9.902, 5.289], [5.645, 8.907, 6.581], [2.952, 1.328, 8.481], [6.298, 1.085, 10.49], [8.126, 5.99, 15.25], [6.203, 4.558, 11.913], [1.285, 7.236, 13.835], [9.564, 0.611, 11.33], [9.837, 8.499, 15.868], [9.296, 5.7, 9.33], [2.338, 2.895, 6.059], [10.207, 9.75, 11.816], [3.57, 6.584, 10.046], [8.19, 7.966, 11.665], [3.351, 7.867, 7.655], [0.69, 3.065, 5.927], [9.98, 10.101, 7.431], [4.397, 5.188, 6.17], [5.222, 0.004, 9.933], [5.988, 9.204, 9.224], [6.651, 5.8, 12.809], [5.934, 4.643, 5.967], [2.359, 10.478, 5.904], [3.961, 5.355, 7.738], [3.424, 9.337, 5.482], [2.252, 0.192, 7.536], [2.692, 1.472, 5.309], [4.458, 0.77, 8.744], [8.807, 7.499, 6.629], [10.143, 7.243, 7.492], [4.354, 6.725, 5.555], [10.499, 7.792, 10.129], [8.914, 3.418, 10.38], [6.877, 4.987, 10.41], [9.003, 0.622, 8.212], [7.481, 0.161, 7.782], [0.415, 1.636, 14.686], [3.906, 4.985, 23.282], [5.056, 3.234, 23.707], [7.731, 8.485, 19.617], [2.808, 1.342, 19.539], [0.853, 3.54, 14.439], [0.085, 10.167, 18.398], [10.306, 3.244, 23.711], [9.349, 5.071, 17.981], [3.556, 9.364, 17.496], [9.343, 8.063, 17.376], [2.614, 3.242, 23.658], [4.265, 10.431, 15.0], [5.377, 4.985, 21.893], [6.787, 10.341, 20.082], [1.276, 1.289, 18.036], [5.376, 8.487, 21.891], [10.303, 10.243, 23.706], [3.981, 9.654, 13.103], [7.861, 10.241, 23.656], [7.903, 8.491, 21.699], [5.377, 1.488, 21.888], [2.325, 3.201, 16.044], [2.611, 10.238, 23.654], [9.17, 9.995, 19.699], [3.956, 4.65, 17.918], [2.655, 1.494, 21.699], [7.748, 2.669, 15.295], [2.654, 8.492, 21.694], [3.78, 2.007, 17.834], [5.053, 10.237, 23.703], [5.051, 6.735, 23.706], [6.368, 8.467, 18.163], [0.076, 6.741, 18.488], [1.242, 10.244, 22.181], [5.35, 9.35, 16.64], [7.904, 4.99, 21.701], [10.302, 6.74, 23.707], [0.495, 7.509, 15.271], [7.86, 6.744, 23.657], [9.061, 1.262, 17.768], [6.495, 3.238, 22.181], [7.999, 1.499, 19.633], [1.245, 3.244, 22.183], [6.654, 6.579, 19.978], [1.367, 5.208, 18.092], [7.906, 1.493, 21.7], [1.426, 10.3, 20.028], [7.863, 3.241, 23.658], [2.728, 5.213, 19.532], [3.904, 8.486, 23.279], [9.154, 8.49, 23.284], [8.008, 4.872, 19.569], [6.491, 6.737, 22.182], [9.157, 4.99, 23.285], [2.61, 6.742, 23.65], [3.909, 1.487, 23.282], [1.437, 6.722, 20.101], [8.224, 4.429, 16.251], [6.492, 10.239, 22.181], [0.126, 8.492, 21.894], [3.911, 6.904, 19.273], [6.788, 3.126, 20.017], [5.608, 7.563, 15.864], [9.13, 6.85, 19.808], [9.158, 1.493, 23.286], [2.941, 8.688, 19.434], [0.127, 1.496, 21.895], [2.655, 4.987, 21.697], [1.24, 6.741, 22.178], [6.905, 4.815, 17.807], [3.972, 10.315, 19.886], [0.126, 4.991, 21.892], [0.289, 3.322, 18.117], [8.641, 8.965, 14.901], [8.861, 0.859, 15.661], [5.851, 1.753, 14.968], [0.078, 9.955, 16.256], [5.825, 7.386, 10.998], [2.491, 8.321, 13.611], [1.898, 3.269, 19.895], [4.892, 3.351, 15.793], [2.615, 5.126, 11.681], [1.21, 8.47, 18.274], [2.193, 0.625, 15.891], [5.528, 6.416, 17.92], [7.102, 7.435, 14.194], [5.738, 0.784, 13.028], [10.004, 3.845, 12.923], [5.424, 8.278, 13.019], [9.314, 3.142, 19.686], [10.176, 3.87, 15.975], [6.737, 0.254, 16.149]]}, "structure_after_r2SCAN": {"cell_angstrom": [10.5, 10.5, 29.0], "elements": "O O O O O Si Si Si Si O Si Si O O O O O O O O Si Si O O Si Si O O O O Si O O Si Si O O Si O O Si Si Si Si O Si O O O O O O Si Si O O O Si O O O O O Si O O O O O Si O O Hf O Hf Hf Hf Hf O O O O O O O O O O O Hf O O O O O O O O O O O O O O Hf Hf Hf O O O O O Hf Hf Hf O O O O O Hf Hf Hf Hf Hf Hf O Hf O Hf Hf O O O O O Hf Hf O O Hf O O O Lu O Lu Lu O Pm O O O Lu O Pm Lu Lu O O O O O O", "tags": "01101001111001001110010101100011110000111111101110000111000000000011100122111121112121122122212112121221121221212121121212212222112211112122211211111111111111111111", "positions_angstrom": [[1.5, 6.109, 8.624], [0.208, 1.708, 11.359], [1.825, 5.487, 13.523], [9.453, 1.032, 5.297], [0.13, 7.18, 12.545], [4.208, 8.184, 6.302], [9.647, 2.476, 6.092], [9.714, 8.049, 11.542], [3.753, 3.197, 16.544], [4.331, 9.667, 10.94], [8.17, 4.573, 9.468], [3.072, 6.487, 8.491], [7.533, 4.379, 7.993], [4.531, 4.07, 11.224], [8.498, 3.562, 5.678], [2.8, 2.696, 7.616], [2.354, 1.523, 9.989], [0.935, 4.211, 10.521], [6.782, 3.082, 12.153], [9.347, 2.106, 7.655], [7.524, 4.675, 6.407], [10.229, 3.466, 11.223], [7.769, 8.031, 7.736], [2.395, 0.321, 12.444], [6.704, 9.218, 7.766], [0.014, 6.685, 8.942], [9.138, 0.435, 9.78], [3.265, 4.152, 5.532], [8.193, 6.123, 6.022], [9.105, 8.671, 5.496], [1.957, 1.573, 11.581], [8.281, 0.985, 12.239], [2.223, 2.909, 12.445], [6.739, 1.484, 11.936], [9.963, 10.041, 5.808], [0.976, 9.902, 5.289], [5.645, 8.907, 6.581], [2.952, 1.328, 8.481], [6.348, 0.999, 10.439], [8.103, 5.742, 14.808], [6.015, 4.42, 11.664], [1.278, 7.022, 13.69], [9.522, 0.51, 11.33], [9.818, 8.328, 15.6], [9.332, 5.661, 9.327], [2.338, 2.895, 6.059], [10.089, 9.63, 11.856], [3.625, 6.554, 10.033], [8.134, 7.756, 11.646], [3.351, 7.867, 7.655], [0.69, 3.065, 5.927], [9.98, 10.101, 7.431], [4.397, 5.188, 6.17], [5.215, -0.023, 9.909], [5.978, 9.163, 9.207], [6.088, 5.731, 12.585], [5.934, 4.643, 5.967], [2.359, 10.478, 5.904], [3.961, 5.355, 7.738], [3.424, 9.337, 5.482], [2.252, 0.192, 7.536], [2.692, 1.472, 5.309], [4.458, 0.77, 8.744], [8.807, 7.499, 6.629], [10.143, 7.243, 7.492], [4.354, 6.725, 5.555], [10.425, 7.822, 10.071], [8.897, 3.344, 10.262], [6.876, 5.04, 10.336], [9.003, 0.622, 8.212], [7.481, 0.161, 7.782], [0.398, 1.472, 14.383], [3.893, 4.764, 22.889], [5.043, 3.014, 23.314], [7.762, 8.276, 19.225], [2.851, 1.115, 19.147], [0.859, 3.392, 14.223], [0.086, 9.969, 18.059], [10.293, 3.023, 23.318], [9.299, 4.894, 17.622], [3.457, 9.201, 17.167], [9.27, 7.952, 17.107], [2.601, 3.021, 23.264], [4.198, 10.304, 14.797], [5.363, 4.765, 21.5], [6.786, 10.137, 19.68], [1.314, 1.076, 17.659], [5.362, 8.266, 21.497], [10.289, 10.022, 23.312], [3.897, 9.494, 12.967], [7.847, 10.021, 23.263], [7.889, 8.27, 21.306], [5.364, 1.268, 21.495], [2.302, 3.002, 15.746], [2.598, 10.018, 23.26], [9.178, 9.807, 19.364], [3.942, 4.408, 17.623], [2.642, 1.273, 21.305], [7.68, 2.452, 15.058], [2.64, 8.272, 21.3], [3.862, 1.754, 17.351], [5.04, 10.017, 23.31], [5.038, 6.515, 23.312], [6.3, 8.252, 17.871], [0.054, 6.526, 18.135], [1.228, 10.023, 21.787], [5.297, 9.166, 16.4], [7.891, 4.769, 21.308], [10.289, 6.519, 23.314], [0.448, 7.246, 15.108], [7.846, 6.523, 23.263], [9.12, 1.061, 17.417], [6.481, 3.017, 21.788], [7.973, 1.28, 19.25], [1.231, 3.023, 21.789], [6.64, 6.35, 19.584], [1.333, 4.99, 17.724], [7.893, 1.272, 21.307], [1.44, 10.109, 19.643], [7.85, 3.02, 23.264], [2.691, 4.994, 19.164], [3.89, 8.266, 22.886], [9.141, 8.27, 22.891], [7.972, 4.662, 19.192], [6.477, 6.517, 21.788], [9.144, 4.769, 22.892], [2.596, 6.522, 23.256], [3.896, 1.267, 22.888], [1.408, 6.503, 19.722], [8.188, 4.236, 15.907], [6.479, 10.018, 21.788], [0.112, 8.272, 21.501], [3.863, 6.692, 18.89], [6.757, 2.909, 19.624], [5.563, 7.395, 15.575], [9.127, 6.638, 19.466], [9.144, 1.272, 22.892], [2.908, 8.468, 19.074], [0.114, 1.276, 21.501], [2.642, 4.767, 21.303], [1.226, 6.521, 21.784], [6.86, 4.601, 17.424], [3.981, 10.091, 19.53], [0.112, 4.771, 21.499], [0.26, 3.083, 17.79], [8.637, 8.769, 14.607], [8.858, 0.676, 15.308], [5.75, 1.579, 14.901], [0.117, 9.755, 15.901], [5.828, 7.372, 10.873], [2.469, 8.124, 13.485], [1.904, 3.034, 19.498], [4.849, 3.361, 15.4], [2.66, 4.923, 11.516], [1.166, 8.251, 17.932], [2.141, 0.504, 15.597], [5.49, 6.202, 17.572], [7.048, 7.274, 13.944], [5.685, 0.806, 12.919], [9.984, 3.8, 12.75], [5.447, 8.283, 12.82], [9.285, 2.944, 19.334], [10.12, 3.632, 15.704], [6.723, 0.022, 15.957]]}, "notes_on_the_results": {"known_limit": "Where our DFT code holds a lanthanide's 4f shell in the core, it uses pslibrary's PAW files with an added f projector. That projector was set by agreement with VASP, so a repeat in VASP isn't wholly independent. "}, "run_times": ["melt and quench of 2 cells with the learned potential PET-MAD, 64 runs (164 atoms): 2,552 to 5,030 s each on 4 vCPUs (AMD EPYC, Intel Xeon).", "r²SCAN relaxation in our DFT code, 128 runs (164 atoms): 147 to 1,136 s each on 16 vCPUs (AMD EPYC, Intel Xeon).", "HSE06 single point in our DFT code, 4 runs (164 atoms): 464 to 1,301 s each on 16 vCPUs (AMD EPYC, Intel Xeon)."]}